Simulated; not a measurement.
{"formula": "Au2In2Ga", "space_group": "P2_1/m", "property": "Bader charges", "method": {"name": "r²SCAN, with Bader's analysis of the density", "program": "our DFT code", "known_error": "In our tests on over 100 crystals, our DFT code's and VASP's mean charges of an element differed by 0.01 e in the median, and by about 0.3 e at most, in perchlorates, where our DFT code's match a calculation with all the electrons."}, "notes": ["Sites are numbered by element in the order of the structure's list, and are given only where an element's atoms differ by 0.05 e or more.", "A Bader charge is not an oxidation state: in a salt it's usually smaller, and in an alloy it also counts how the atoms share the space.", "Our own script averages the atoms' charges, and gives any maximum of the density on a bond between two like atoms of a non-metal or metalloid to those atoms.", "Electrons between the atoms, as in an electride, count as an atom's unless the density has a maximum there.", "The values leave out spin–orbit coupling."], "structure": {"cell": {"a": 4.504, "b": 4.678, "c": 11.082, "beta": 101.72}, "sites": [["Au", "2e", 0.0362, 0.25, 0.0729], ["Au", "2e", 0.3268, 0.25, 0.6533], ["In", "2e", 0.7473, 0.25, 0.4931], ["In", "2e", 0.9006, 0.25, 0.8017], ["Ga", "2e", 0.6006, 0.25, 0.2031]], "relaxed_in": "r²SCAN", "starting_structure": "a calculated one from the Alexandria database"}, "values": {"mean_charges_e": {"Au": -0.89, "In": 0.65, "Ga": 0.48}, "charges_of_unlike_sites_e": {"Au1": -0.69, "Au2": -1.1, "In1": 0.56, "In2": 0.75}, "mean_basin_volumes_Å3": {"Au": 26.6, "In": 21.0, "Ga": 19.1}}, "ground_state": {"method": "r²SCAN", "program": "our DFT code", "energy_above_hull_meV_per_atom": 79, "magnetic_order": "none"}, "notes_on_the_results": {"notes": ["The remaining notes are on the crystal's structure and ground state.", "The crystal's structure is within 0.1 Å of space group Cmcm."]}, "run_times": {"this_property": ["Our DFT code, r²SCAN single point with Bader charges (10 atoms, 396 k-points): 19 s on 16 vCPUs (AMD EPYC)."]}}